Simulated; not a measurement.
{"formula": "CaCoZn3", "space_group": "Cmcm", "property": "orbital make-up of the electronic states", "method": {"name": "r²SCAN, with Löwdin's projections of the states", "program": "our DFT code", "known_error": "In our tests on 61 crystals, our DFT code and VASP agreed within 0.05 eV on a centre and 1 point on a share nine times in ten, but another choice of orbitals often changes a share by 10 to 60% of itself, and typically moves a centre by 0.1 eV, or by 0.3 for an early metal's d and 0.7 for a metal's p."}, "notes": ["Our DFT code projects the states on free atoms' orbitals, made orthogonal by Löwdin's method, and our own script averages over energy, so counts and shares are approximate.", "A shell's centre is the mean energy of the middle 80% of its filled states, over all its element's atoms, and its marks are the means around their 10% and 90% points. Its count includes its share of the bonds, so a formally empty shell has one too.", "In our tests against measurement (in arXiv:1505.05245 and arXiv:2007.11150), r²SCAN put the d states of Zn and Cd 1.6 to 3.2 eV too high.", "Energies are from the Fermi level, and states are counted down to −12 eV, or −17 for Zn 3d. A shell may have gaps between its marks, so its centre is a mean and needn't be a level. Weight in a distant band can pull a mark far out, and the centre too.", "Densities of states are of both spins, and are converged to about 5%, except beside narrow peaks and in dips. Those at the Fermi level are averaged over about 0.1 eV, so beside a steep edge they take in its tail.", "The empty d shell of Ca is projected on for the shares, and not for the counts.", "The d shell of Ca is wide enough to take in part of the neighbours' states, so its weight at the Fermi level can be too high.", "The remaining notes are on the crystal's structure and ground state.", "r²SCAN puts the magnetic metals Cr, Fe and Co too low in energy beside many of their compounds, so one that has been made can seem unstable, most of all where that element is among its competing phases.", "r²SCAN can give a metal moments that are too large, or that the real one lacks, and can choose the wrong order."], "caution": "Some of these results are doubtful; see the notes after them.", "values": {"filled_shells": {"Co 3d": {"electrons_per_atom": 8.0, "centre_eV": -2.18, "lower_mark_eV": -3.8, "upper_mark_eV": -0.7}, "Zn 3d": {"electrons_per_atom": 10.0, "centre_eV": -7.47, "lower_mark_eV": -7.9, "upper_mark_eV": -7.0}}, "states_at_the_fermi_level_per_eV_per_atom": 0.35, "mean_states_per_eV_per_atom_in_ranges_from_the_fermi_level": {"−1.5 to 0 eV": 0.58, "−0.3 to 0 eV": 0.45, "0 to 0.3 eV": 0.38, "0 to 1.5 eV": 0.49}, "shares_at_the_fermi_level_percent": {"Co 3d": 31, "Ca 3d": 23, "Zn 3d": 1, "the rest": 45}, "states_at_the_fermi_level_per_eV_per_atom_of_its_element": {"Ca 3d": 0.4, "Co 3d": 0.54, "Zn 3d": 0.008}}, "structure": {"cell": {"a": 5.924, "b": 11.663, "c": 4.907}, "sites": [["Ca", "4c", 0, 0.3916, 0.25], ["Co", "4a", 0, 0, 0], ["Zn", "4c", 0, 0.8115, 0.25], ["Zn", "8g", 0.2218, 0.1448, 0.25]], "relaxed_in": "r²SCAN", "starting_structure": "a calculated one from the Alexandria database"}, "ground_state": {"method": "r²SCAN", "program": "our DFT code", "energy_above_hull_meV_per_atom": 82, "magnetic_order": "antiferromagnetic", "kind_of_order_is_decided_in_this_method": false}, "notes_on_the_results": {"notes": ["Within 1.5 eV of the Fermi level the density of states, per eV and atom and averaged over about 0.1 eV, is highest (0.88) at −0.85 eV. It stays above half of that from −1.28 to −0.43 eV. Within 1.5 eV of the Fermi level it is lowest (0.35) at +0.05 eV.", "The rest of the states lies in shells that aren't named, such as most elements' outer s, or in no orbital, as between the atoms. At the Fermi level it is so large that the named shells are a poor description. Most metals' empty p shells aren't projected on, so their neighbours' counts and shares take in part of that weight.", "The remaining notes are on the crystal's structure and ground state.", "The magnetic order is undecided, since the lowest states are too close to rank with confidence."]}, "run_times": {"this_property": ["Our DFT code, r²SCAN single point with density of states, 2 runs (20 atoms, 126 k-points, 924-point k-mesh for the density of states, spin-polarised): 2.4 to 2.6 min each on 16 vCPUs (AMD EPYC).", "Of these, the runs added for the analysis of the shells (methods run: r²SCAN) used 38 vCPU-minutes.", "Of these, the runs added for the analysis of the Fermi level (methods run: r²SCAN) used 42 vCPU-minutes.", "A calculation may also rest on runs that weren't added for it."]}}